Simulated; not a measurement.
{"series": "Sb in place of Si at the interfaces of CoSi (B20)", "what_changes": "the other material or the faces that meet", "about": "These values are gathered from the members' own records, and the series may have further members that aren't given here. A pair of members is compared in the methods that have both. The methods disagree on it if two put it in opposite orders, each by more than any stated margin, and it's otherwise too close to tell if one is within that margin. Signs are counted likewise. A percentage is null where the mean size is within the margin. Agreement between methods doesn't show that they're right.", "quantities": [{"quantity": "segregation energy, in eV: the guest's lowest form at the interface less its lowest in the bulk, so negative where it's bound", "methods_and_checks": ["r²SCAN relaxations, from a learned potential's search, with the other methods as single points on those structures, scaled to their own lattices. They're at 0 K, with one guest in a small periodic cell. A guest is kept to its named sort of site, in the bulk too, though it may prefer another. In our tests on 6 cases at interfaces, twice the area moved the lowest segregation energy by 0.04 eV on average (8% of the mean size, and at most 0.11 eV), and the change in the work of separation by 0.07 eV on average (8% of the mean size, and at most 0.18 eV). Harder searches on other potentials found a form over 0.05 eV lower, in the bulk or at the interface, in none of 20 random cases, and on the faces in 4 of 20. None of those tests had a compound wire or SiO2. Too few measurements could be compared to pass or fail our segregation energies at interfaces. Against the only one, a loosely measured enthalpy at Al's interface with Al₂O₃, r²SCAN bound the guest too weakly, by 57% of the measured size."], "members": [{"member": "coincidence interface of B20 CoSi(001) with N-terminated TiN(111)", "note": "r²SCAN gives CoSi moments here that are probably that functional's error, and which have moved its values at such interfaces by up to about 30%. So the other methods are the better guide. In r²SCAN, at the interface, the final single point has forces of up to 0.35 eV/Å, so the form may lie somewhat lower. In r²SCAN and RPBE, at the interface, the cell without the guest is magnetic, which may be an artefact.", "r²SCAN": -1.52, "PBEsol": -1.42, "RPBE": -1.49}, {"member": "coincidence interface of B20 CoSi(001) with Ti-terminated TiN(111)", "note": "r²SCAN gives CoSi moments here that are probably that functional's error, and which have moved its values at such interfaces by up to about 30%. So the other methods are the better guide. In r²SCAN, at the interface, the cell without the guest is magnetic, which may be an artefact.", "r²SCAN": -1.4, "PBEsol": -1.41, "RPBE": -1.34}, {"member": "coincidence interface of B20 CoSi(001) with Ta-terminated WC-type TaN(0001)", "note": "r²SCAN gives CoSi moments here that are probably that functional's error, and which have moved its values at such interfaces by up to about 30%. So the other methods are the better guide. In r²SCAN, at the interface, the cell without the guest is magnetic, which may be an artefact.", "r²SCAN": -1.18, "PBEsol": -1.18, "RPBE": -1.15}, {"member": "coincidence interface of B20 CoSi(001) with O-terminated α-quartz SiO2(0001)", "note": "r²SCAN gives CoSi moments here that are probably that functional's error, and which have moved its values at such interfaces by up to about 30%. So the other methods are the better guide. A form that counts at the interface moves three or more of the host's atoms by over 0.6 Å in this narrow cell, so its energy may depend on the coverage. In r²SCAN, PBEsol and RPBE, at the interface, the cell without the guest is magnetic, which may be an artefact. The clean interface already has Si on a site of the crystal's Co (0.2 Å from the plane) and Co on a site of the crystal's Si (1.7 Å from the plane). Sites here are named by their atoms in the clean cell. So a guest or vacancy in such an atom's place is really on the other sublattice, and its binding includes that antisite's removal, while the other element in its place restores the crystal's order.", "r²SCAN": -2.38, "PBEsol": -1.76, "RPBE": -1.78}], "agreement": {"margin": 0.05, "all methods": {"on_each_member's_sign": {"agree": 4, "disagree": 0}, "on_each_pair's_order": {"agree": 5, "disagree": 0, "too_close_to_tell": 1}}, "PBEsol against r²SCAN": {"on_each_member's_sign": {"agree": 4, "disagree": 0}, "on_each_pair's_order": {"agree": 5, "disagree": 0, "too_close_to_tell": 1}, "mean_difference": 0.177, "mean_absolute_difference_as_percent_of_the_mean_size": 11.3, "mean_absolute_difference_in_changes_between_members_as_percent_of_their_mean_size": 53.5}, "RPBE against r²SCAN": {"on_each_member's_sign": {"agree": 4, "disagree": 0}, "on_each_pair's_order": {"agree": 6, "disagree": 0}, "mean_difference": 0.18, "mean_absolute_difference_as_percent_of_the_mean_size": 11.1, "mean_absolute_difference_in_changes_between_members_as_percent_of_their_mean_size": 46.8}}}, {"quantity": "change in the ideal work of separation, in eV for each guest, when the interface is parted into two free faces, with the guest on the face of the wire", "methods_and_checks": ["r²SCAN relaxations, from a learned potential's search, with the other methods as single points on those structures, scaled to their own lattices. They're at 0 K, with one guest in a small periodic cell. A guest is kept to its named sort of site, in the bulk too, though it may prefer another. In our tests on 6 cases at interfaces, twice the area moved the lowest segregation energy by 0.04 eV on average (8% of the mean size, and at most 0.11 eV), and the change in the work of separation by 0.07 eV on average (8% of the mean size, and at most 0.18 eV). Harder searches on other potentials found a form over 0.05 eV lower, in the bulk or at the interface, in none of 20 random cases, and on the faces in 4 of 20. None of those tests had a compound wire or SiO2. This sort missed its lab check, of the sign of a guest's effect on adhesion. With the guest in the lowest form that counted on either face, r²SCAN (in some cases r²SCAN+rVV10) had the right sign in 12 of 13 cases where it lowers a measured adhesion, and in 6 of 11 where it raises one (3 of 11 before we found values on oxides' faces unsound, and stopped counting them). With the guest kept on the wire's face those were 9 of 13 and 9 of 11. Most of the measurements are loose, and a bare face can be far more reactive than a real one."], "members": [{"member": "coincidence interface of B20 CoSi(001) with N-terminated TiN(111)", "note": "r²SCAN gives CoSi moments here that are probably that functional's error, and which have moved its values at such interfaces by up to about 30%. So the other methods are the better guide. In r²SCAN, at the interface, the final single point has forces of up to 0.35 eV/Å, so the form may lie somewhat lower. In r²SCAN and RPBE, at the interface, the cell without the guest is magnetic, which may be an artefact. In r²SCAN and RPBE, on the faces, the cell without the guest is magnetic, which may be an artefact.", "r²SCAN": -1.57, "PBEsol": -1.43, "RPBE": -1.32}, {"member": "coincidence interface of B20 CoSi(001) with Ti-terminated TiN(111)", "note": "r²SCAN gives CoSi moments here that are probably that functional's error, and which have moved its values at such interfaces by up to about 30%. So the other methods are the better guide. In r²SCAN, at the interface, the cell without the guest is magnetic, which may be an artefact. In r²SCAN, PBEsol and RPBE, on the faces, the cell without the guest is magnetic, and the guest can change its moments. The clean CoSi parts more easily within itself, so this isn't where the joint would break, and its own atoms may also gain by staying on the other face.", "r²SCAN": -1.69, "PBEsol": -1.44, "RPBE": -1.47}, {"member": "coincidence interface of B20 CoSi(001) with Ta-terminated WC-type TaN(0001)", "note": "r²SCAN gives CoSi moments here that are probably that functional's error, and which have moved its values at such interfaces by up to about 30%. So the other methods are the better guide. In r²SCAN, at the interface, the cell without the guest is magnetic, which may be an artefact. In r²SCAN and RPBE, on the faces, the cell without the guest is magnetic, which may be an artefact. The clean CoSi parts more easily within itself, so this isn't where the joint would break, and its own atoms may also gain by staying on the other face.", "r²SCAN": -1.94, "PBEsol": -1.7, "RPBE": -1.7}, {"member": "coincidence interface of B20 CoSi(001) with O-terminated α-quartz SiO2(0001)", "note": "r²SCAN gives CoSi moments here that are probably that functional's error, and which have moved its values at such interfaces by up to about 30%. So the other methods are the better guide. A form that counts at the interface moves three or more of the host's atoms by over 0.6 Å in this narrow cell, so its energy may depend on the coverage. In r²SCAN, PBEsol and RPBE, at the interface, the cell without the guest is magnetic, which may be an artefact. In r²SCAN, PBEsol and RPBE, on the faces, the cell without the guest is magnetic, and the guest can change its moments. The clean CoSi parts more easily within itself, so this isn't where the joint would break, and its own atoms may also gain by staying on the other face. So its faces are metastable, and the value of a guest that disturbs them is unsure by up to about 1.7 eV. The bare oxygen-rich face is far more reactive than a real one, and the lowest way of pairing its oxygens wasn't searched for. The clean interface already has Si on a site of the crystal's Co (0.2 Å from the plane) and Co on a site of the crystal's Si (1.7 Å from the plane). Sites here are named by their atoms in the clean cell. So a guest or vacancy in such an atom's place is really on the other sublattice, and its binding includes that antisite's removal, while the other element in its place restores the crystal's order.", "r²SCAN": -1.61, "PBEsol": -2.0, "RPBE": -1.89}], "agreement": {"margin": 0.05, "all methods": {"on_each_member's_sign": {"agree": 4, "disagree": 0}, "on_each_pair's_order": {"agree": 2, "disagree": 2, "too_close_to_tell": 2}}, "PBEsol against r²SCAN": {"on_each_member's_sign": {"agree": 4, "disagree": 0}, "on_each_pair's_order": {"agree": 2, "disagree": 2, "too_close_to_tell": 2}, "mean_difference": 0.06, "mean_absolute_difference_as_percent_of_the_mean_size": 15.0, "mean_absolute_difference_in_changes_between_members_as_percent_of_their_mean_size": 169.7}, "RPBE against r²SCAN": {"on_each_member's_sign": {"agree": 4, "disagree": 0}, "on_each_pair's_order": {"agree": 3, "disagree": 2, "too_close_to_tell": 1}, "mean_difference": 0.108, "mean_absolute_difference_as_percent_of_the_mean_size": 14.5, "mean_absolute_difference_in_changes_between_members_as_percent_of_their_mean_size": 135.3}}}, {"quantity": "change in the ideal work of separation, in eV for each guest, when the interface is parted into two free faces, with the guest on the face of the other material", "methods_and_checks": ["r²SCAN relaxations, from a learned potential's search, with the other methods as single points on those structures, scaled to their own lattices. They're at 0 K, with one guest in a small periodic cell. A guest is kept to its named sort of site, in the bulk too, though it may prefer another. In our tests on 6 cases at interfaces, twice the area moved the lowest segregation energy by 0.04 eV on average (8% of the mean size, and at most 0.11 eV), and the change in the work of separation by 0.07 eV on average (8% of the mean size, and at most 0.18 eV). Harder searches on other potentials found a form over 0.05 eV lower, in the bulk or at the interface, in none of 20 random cases, and on the faces in 4 of 20. None of those tests had a compound wire or SiO2. This sort missed its lab check, of the sign of a guest's effect on adhesion. With the guest in the lowest form that counted on either face, r²SCAN (in some cases r²SCAN+rVV10) had the right sign in 12 of 13 cases where it lowers a measured adhesion, and in 6 of 11 where it raises one (3 of 11 before we found values on oxides' faces unsound, and stopped counting them). With the guest kept on the wire's face those were 9 of 13 and 9 of 11. Most of the measurements are loose, and a bare face can be far more reactive than a real one."], "members": [{"member": "coincidence interface of B20 CoSi(001) with N-terminated TiN(111)", "note": "r²SCAN gives CoSi moments here that are probably that functional's error, and which have moved its values at such interfaces by up to about 30%. So the other methods are the better guide. In r²SCAN, at the interface, the final single point has forces of up to 0.35 eV/Å, so the form may lie somewhat lower. In r²SCAN and RPBE, at the interface, the cell without the guest is magnetic, which may be an artefact. In r²SCAN and RPBE, on the faces, the cell without the guest is magnetic, which may be an artefact.", "r²SCAN": -0.6, "PBEsol": -0.34, "RPBE": -0.01}, {"member": "coincidence interface of B20 CoSi(001) with Ti-terminated TiN(111)", "note": "r²SCAN gives CoSi moments here that are probably that functional's error, and which have moved its values at such interfaces by up to about 30%. So the other methods are the better guide. In r²SCAN, at the interface, the cell without the guest is magnetic, which may be an artefact. In r²SCAN, PBEsol and RPBE, on the faces, the cell without the guest is magnetic, and the guest can change its moments. The clean CoSi parts more easily within itself, so this isn't where the joint would break, and its own atoms may also gain by staying on the other face.", "r²SCAN": -1.32, "PBEsol": -0.44, "RPBE": -1.04}, {"member": "coincidence interface of B20 CoSi(001) with Ta-terminated WC-type TaN(0001)", "note": "r²SCAN gives CoSi moments here that are probably that functional's error, and which have moved its values at such interfaces by up to about 30%. So the other methods are the better guide. In r²SCAN, at the interface, the cell without the guest is magnetic, which may be an artefact. In r²SCAN and RPBE, on the faces, the cell without the guest is magnetic, which may be an artefact. The clean CoSi parts more easily within itself, so this isn't where the joint would break, and its own atoms may also gain by staying on the other face.", "r²SCAN": -1.88, "PBEsol": -0.86, "RPBE": -1.51}], "agreement": {"margin": 0.05, "all methods": {"on_each_member's_sign": {"agree": 2, "disagree": 0, "too_close_to_tell": 1}, "on_each_pair's_order": {"agree": 3, "disagree": 0}}, "PBEsol against r²SCAN": {"on_each_member's_sign": {"agree": 3, "disagree": 0}, "on_each_pair's_order": {"agree": 3, "disagree": 0}, "mean_difference": 0.72, "mean_absolute_difference_as_percent_of_the_mean_size": 56.8, "mean_absolute_difference_in_changes_between_members_as_percent_of_their_mean_size": 59.4}, "RPBE against r²SCAN": {"on_each_member's_sign": {"agree": 2, "disagree": 0, "too_close_to_tell": 1}, "on_each_pair's_order": {"agree": 3, "disagree": 0}, "mean_difference": 0.413, "mean_absolute_difference_as_percent_of_the_mean_size": 32.6, "mean_absolute_difference_in_changes_between_members_as_percent_of_their_mean_size": 24.2}}}]}